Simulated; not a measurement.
{"formula": "CsAgH2", "space_group": "I-42d", "property": "phonon spectrum", "method": {"name": "harmonic phonons by finite displacements in r²SCAN", "program": "The DFT code for the forces and phonopy 4.13 for the interpolation, with our own scripts for the force constants and sums", "known_error": "In our tests of r²SCAN on insulators without moments, the highest optical frequency at Γ, without any longitudinal shift, was typically 1.3% from the measured one (91 crystals) and the entropy at 298 K 1.2% (62), with nine in ten within about 6 and 4%, but one soft polar mode was 30% too low."}, "notes": ["The force constants are from frozen waves at 4 distinct wavevectors, on a superlattice that is at least 12 Å across.", "The LO–TO splitting is from Born charges and ε∞ found by perturbation theory with r²SCAN.", "The sums over the modes are given whether or not the crystal survives to each temperature, and leave out anharmonicity and thermal expansion.", "An instability between the calculated wavevectors could be missed, as could a weak one to a uniform strain.", "The Debye temperature is that of a Debye spectrum with the same mean frequency, and can lie far from the usual one, which rests on the sound waves.", "The dispersion's lines are in the reciprocal axes of the conventional cell, and run from Γ up to the wave that doubles the primitive cell. A point with * is interpolated, which is least sure for the lowest branches, and can make a real mode imaginary. At ζ = 0 the longitudinal modes have their shift for that direction.", "Wavevectors q are in the reciprocal axes of the conventional cell.", "The remaining notes are on the crystal's structure and ground state.", "The gap in r²SCAN is typically 20 to 30% too narrow, by our tests."], "caution": "Some of these results are doubtful; see the notes after them.", "structure": {"cell": {"a": 6.052, "c": 8.541}, "sites": [["Cs", "4a", 0, 0, 0], ["Ag", "4b", 0, 0, 0.5], ["H", "8d", 0.4803, 0.25, 0.125]], "relaxed_in": "r²SCAN", "starting_structure": "a calculated one from the Alexandria database"}, "values": {"has_imaginary_modes": null, "highest_frequency_cm-1": 1480, "optical_frequencies_at_gamma_cm-1": [33, 33, 61, 61, 61, 78, 79, 79, 112, 119, 119, 122, 285, 304, 304, 407, 426, 1350, 1352, 1352, 1480], "frequencies_at_zone_boundary_cm-1": {"q = (0, 0, 1)": [15, 15, 53, 53, 64, 64, 79, 79, 88, 88, 112, 112, 157, 157, 318, 318, 406, 406, 426, 426, 1357, 1357, 1431, 1431], "q = (1/2, 1/2, 0)": [18, 18, 53, 53, 64, 64, 78, 78, 83, 83, 112, 112, 185, 185, 297, 297, 395, 395, 440, 440, 1356, 1356, 1432, 1432], "q = (1/2, 0, 1/2)": [33, 35, 43, 43, 46, 52, 82, 83, 85, 95, 98, 107, 115, 218, 223, 343, 364, 374, 394, 474, 1354, 1356, 1405, 1457]}, "dispersion_cm-1": {"(ζ, 0, 0)": {"ζ = 0": [0, 0, 0, 33, 33, 61, 61, 67, 78, 79, 80, 111, 119, 122, 122, 285, 304, 407, 426, 442, 1350, 1352, 1382, 1480], "ζ = 1/4*": [10, 27, 41, 52, 57, 59, 64, 78, 82, 82, 101, 112, 118, 160, 166, 306, 313, 396, 426, 453, 1352, 1354, 1389, 1473], "ζ = 1/2*": [15, 31, 46, 55, 58, 71, 74, 78, 83, 93, 108, 112, 126, 235, 255, 312, 330, 381, 422, 473, 1354, 1356, 1406, 1457], "ζ = 3/4*": [16, 31, 53, 55, 57, 67, 74, 79, 90, 92, 111, 112, 148, 234, 293, 320, 337, 411, 414, 468, 1356, 1357, 1424, 1439], "ζ = 1": [15, 15, 53, 53, 64, 64, 79, 79, 88, 88, 112, 112, 157, 157, 318, 318, 406, 406, 426, 426, 1357, 1357, 1431, 1431]}, "(ζ, ζ, 0)": {"ζ = 0": [0, 0, 0, 33, 33, 61, 61, 67, 78, 79, 80, 111, 119, 122, 122, 285, 304, 407, 426, 442, 1350, 1352, 1382, 1480], "ζ = 1/8*": [19, 20, 26, 54, 55, 65, 72, 73, 78, 82, 84, 111, 127, 128, 143, 299, 315, 401, 427, 442, 1351, 1353, 1386, 1476], "ζ = 1/4*": [32, 32, 44, 46, 48, 65, 74, 82, 83, 93, 105, 111, 156, 169, 175, 338, 345, 382, 430, 443, 1353, 1354, 1396, 1466], "ζ = 3/8*": [25, 26, 49, 49, 59, 68, 72, 80, 81, 91, 110, 111, 178, 183, 238, 344, 378, 382, 435, 442, 1355, 1356, 1412, 1451], "ζ = 1/2": [18, 18, 53, 53, 64, 64, 78, 78, 83, 83, 112, 112, 185, 185, 297, 297, 395, 395, 440, 440, 1356, 1356, 1432, 1432]}, "(0, 0, ζ)": {"ζ = 0": [0, 0, 0, 33, 33, 61, 61, 67, 78, 79, 79, 111, 119, 119, 122, 304, 304, 407, 426, 429, 1352, 1352, 1381, 1480], "ζ = 1/4*": [19, 19, 26, 52, 52, 67, 71, 71, 77, 86, 86, 110, 121, 121, 146, 316, 316, 409, 418, 428, 1352, 1352, 1384, 1476], "ζ = 1/2*": [32, 32, 42, 42, 48, 68, 73, 82, 82, 106, 107, 107, 134, 134, 201, 351, 351, 395, 415, 427, 1354, 1354, 1394, 1466], "ζ = 3/4*": [23, 23, 49, 49, 60, 68, 75, 80, 80, 99, 111, 111, 151, 151, 262, 361, 390, 390, 422, 427, 1356, 1356, 1410, 1451], "ζ = 1": [15, 15, 53, 53, 64, 64, 79, 79, 88, 88, 112, 112, 157, 157, 318, 318, 406, 406, 426, 426, 1357, 1357, 1431, 1431]}}, "density_of_states": {"bin_width_cm-1": 100, "percent_of_modes": [42, 15, 7, 12, 9, 0, 0, 0, 0, 0, 0, 0, 0, 9, 7]}, "mean_frequency_cm-1": 372, "mean_frequency_by_element_cm-1": {"Cs": 59, "Ag": 84, "H": 671}, "debye_temperature_of_the_mean_frequency_K": 713, "widest_gap_cm-1": 874, "branch_groups": [{"branches": 20, "range_cm-1": [0, 476], "kinetic_energy_percent": {"H": 40, "Ag": 30, "Cs": 30}}, {"branches": 2, "range_cm-1": [1350, 1357], "kinetic_energy_percent": {"H": 100}}, {"branches": 2, "range_cm-1": [1381, 1480], "kinetic_energy_percent": {"H": 100}}], "zero_point_energy_meV_per_atom": 69.1, "vibrational_free_energy_meV_per_atom": {"50 K": 68, "100 K": 62, "200 K": 39, "298 K": 9, "600 K": -122, "1000 K": -349}, "vibrational_entropy_J_per_K_mol_atoms": {"50 K": 7.4, "100 K": 15.5, "200 K": 26.4, "298 K": 33.8, "600 K": 48.3, "1000 K": 60.0}, "isochoric_heat_capacity_J_per_K_mol_atoms": {"50 K": 9.5, "100 K": 13.8, "200 K": 17.7, "298 K": 19.4, "600 K": 22.1, "1000 K": 23.6}, "isochoric_specific_heat_at_298_K_J_per_g_K": 0.319, "mean_on_site_force_constant_N_per_m": {"Cs": 33, "Ag": 68, "H": 43}, "rms_displacement_along_one_axis_at_298_K_Å": null, "rms_displacement_along_one_axis_at_0_K_Å": null, "rms_displacement_by_axis_at_298_K_Å": null}, "ground_state": {"method": "r²SCAN", "program": "dft", "energy_above_hull_meV_per_atom": 10, "magnetic_order": "none"}, "notes_on_the_results": {"notes": ["The mode of 33 cm⁻¹ at Γ is within the calculation's noise of zero, and so might be imaginary.", "The optical frequencies at Γ are without the shift of the longitudinal modes, which takes none above the highest.", "The zone's boundary is listed only where a wave doubles the cell. The softest mode there has 75% of its kinetic energy on Cs and 23% on Ag, and moves the atoms mostly perpendicular to c. H moves furthest.", "A mode at Γ or on the zone's boundary is too soft, beside the calculation's noise, to be sure of its frequency or that it's real, so the displacements are unsettled and may be far off, and the sums at 50 to 200 K are less sure than the rest.", "The remaining notes are on the crystal's structure and ground state.", "Another structure of this formula, one from our own calculations in space group C2/c, lies 9 meV per atom below the crystal."]}, "run_times": {"this_property": ["r²SCAN single point, 9 runs (8 atoms, 128 k-points): 14 to 38 s each on 4 vCPUs (Intel Xeon), summing to 3.6 min.", "r²SCAN single point, 22 runs (16 atoms, 64 k-points): 5 to 18 s each on 16 vCPUs, summing to 4.5 min.", "r²SCAN DFPT permittivity and Born charges with their ground state (8 atoms, 5×5×5 k-mesh, further k-points of its own for the field's response): 14 s on 16 vCPUs (Intel Xeon).", "phonopy, phonon spectrum and thermal properties from given force constants (8 atoms): 2 s on 4 vCPUs (AMD EPYC).", "phonopy, phonon density of states from given force constants (8 atoms): 2 s on 4 vCPUs (AMD EPYC).", "phonopy, phonon dispersion from given force constants (8 atoms): 2 s on 4 vCPUs (AMD EPYC).", "Together these used 91 vCPU-minutes."]}}